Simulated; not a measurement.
{"formula": "Na2S5", "space_group": "Pba2", "property": "spin–orbit splittings at the band edges", "method": {"name": "r²SCAN with spin–orbit coupling", "program": "dft", "known_error": "In our tests on 11 semiconductors with no atom heavier than tellurium, r²SCAN's split-off energies were typically 5% under the measured ones (in Carrier and Wei, arXiv:cond-mat/0403409), while its gaps are usually too narrow, and its spin splittings have had only one test against measurement (Sakano et al., arXiv:1205.3005)."}, "notes": ["The bands, and so the gap, were made self-consistent with spin–orbit coupling, with no atom moved.", "Coordinates of k are in the reciprocal axes of the conventional cell.", "The remaining notes are on the crystal's structure and ground state.", "The gap in r²SCAN is typically 20 to 30% too narrow, by our tests."], "structure": {"cell": {"a": 7.398, "b": 10.513, "c": 4.109}, "sites": [["Na", "4c", 0.0765, 0.2898, 0], ["S", "2a", 0, 0, 0.1207], ["S", "4c", 0.1917, 0.6812, 0.5002], ["S", "4c", 0.2345, 0.9965, 0.4001]], "relaxed_in": "r²SCAN", "starting_structure": "a calculated one from the Open Quantum Materials Database"}, "values": {"r²SCAN_gap_without_the_coupling_eV": 1.74, "r²SCAN_gap_with_the_coupling_eV": 1.73, "valence_top_at": "near k = (0.27, 0, 0)", "conduction_bottom_at": "Γ", "valence_spin_splitting_meV": 18, "conduction_spin_splitting_meV": 0, "conduction_spin_splitting_coefficient_α_eV_Å": "under 0.05"}, "ground_state": {"method": "r²SCAN", "program": "dft", "energy_above_hull_meV_per_atom": 0, "magnetic_order": "none"}, "notes_on_the_results": {"notes": ["Without the coupling, neither edge is a threefold level that lies clear of the other bands, so no split-off energy is given.", "Spins at the valence edge: the band's two branches lie 18 meV apart. The edge lies 0.195 Å⁻¹ from the zone-boundary point k = (0.5, 0, 0), where time reversal makes them meet, and 122 meV higher than the band there. That is more than the splitting, so the edge has been moved by something else, and no linear coefficient describes it.", "Spins at the conduction edge: the band's two branches lie within 1 meV of each other. Near Γ they have no splitting that is linear in k, or one with a coefficient under 0.05 eV Å. The fit gives about 0.012, which is too small to be resolved here."]}, "run_times": {"this_property": ["r²SCAN+SOC single point with band energies (14 atoms, 36 k-points, with a search for the band edges over many further k-points): 58 s on 16 vCPUs (Intel Xeon)."]}}